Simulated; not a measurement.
{"formula": "ThRhSi3", "space_group": "I4mm", "property": "orbital make-up of the electronic states", "method": {"name": "r²SCAN, with Löwdin's projections of the states", "program": "our DFT code", "known_error": "In our tests on 61 crystals, our DFT code and VASP agreed within 0.05 eV on a centre and 1 point on a share nine times in ten, but another choice of orbitals often changes a share by 10 to 60% of itself, and typically moves a centre by 0.1 eV, or by 0.3 for an early metal's d and 0.7 for a metal's p."}, "notes": ["Our DFT code projects the states on free atoms' orbitals, made orthogonal by Löwdin's method, and our own script averages over energy, so counts and shares are approximate.", "A shell's centre is the mean energy of the middle 80% of its filled states, over all its element's atoms, and its marks are the means around their 10% and 90% points. Its count includes its share of the bonds, so a formally empty shell has one too.", "Energies are from the Fermi level, and states are counted down to −12 eV, or −17 for Th 6d and Si 3p. A shell may have gaps between its marks, so its centre is a mean and needn't be a level. Weight in a distant band can pull a mark far out, and the centre too.", "Densities of states are of both spins, and are converged to about 5%, except beside narrow peaks and in dips. Those at the Fermi level are averaged over about 0.1 eV, so beside a steep edge they take in its tail.", "The rest of the states lies in shells that aren't named, such as most elements' outer s, or in no orbital, as between the atoms. Most metals' empty p shells aren't projected on, so their neighbours' counts and shares take in part of that weight.", "The d shell of Th is wide enough to take in part of the neighbours' states, so its weight in the filled states and at the Fermi level can be too high.", "The f shell of Th is empty in the free atom, so its count is mixed in from other states, and its weight in the filled states and at the Fermi level depends much on the projection.", "These states are calculated without spin–orbit coupling, which would split Th 5f and Th 6d."], "values": {"filled_shells": {"Th 6d": {"electrons_per_atom": 2.8, "centre_eV": -3.78, "lower_mark_eV": -9.0, "upper_mark_eV": -0.9}, "Th 5f": {"electrons_per_atom": 0.7, "centre_eV": -2.08, "lower_mark_eV": -6.0, "upper_mark_eV": -0.3}, "Rh 4d": {"electrons_per_atom": 8.4, "centre_eV": -3.83, "lower_mark_eV": -6.0, "upper_mark_eV": -1.9}, "Si 3p": {"electrons_per_atom": 2.6, "centre_eV": -4.18, "lower_mark_eV": -8.6, "upper_mark_eV": -1.3}}, "states_at_the_fermi_level_per_eV_per_atom": 0.31, "mean_states_per_eV_per_atom_in_ranges_from_the_fermi_level": {"−1.5 to 0 eV": 0.34, "−0.3 to 0 eV": 0.33, "0 to 0.3 eV": 0.32, "0 to 1.5 eV": 0.5}, "shares_at_the_fermi_level_percent": {"Si 3p": 32, "Th 6d": 22, "Th 5f": 17, "Rh 4d": 14, "the rest": 15}, "states_at_the_fermi_level_per_eV_per_atom_of_its_element": {"Th 6d": 0.34, "Th 5f": 0.27, "Rh 4d": 0.23, "Si 3p": 0.17}}, "structure": {"cell": {"a": 4.262, "c": 9.665}, "sites": [["Th", "2a", 0, 0, 0], ["Rh", "2a", 0, 0, 0.3439], ["Si", "2a", 0, 0, 0.5894], ["Si", "4b", 0, 0.5, 0.2357]], "relaxed_in": "r²SCAN", "starting_structure": "a calculated one from the Materials Project"}, "ground_state": {"method": "r²SCAN", "program": "our DFT code", "energy_above_hull_meV_per_atom": 0, "magnetic_order": "none"}, "notes_on_the_results": {"notes": ["Within 1.5 eV of the Fermi level the density of states, per eV and atom and averaged over about 0.1 eV, is highest (1.26) at the upper end of that range. Within 1.5 eV of the Fermi level it is lowest (0.29) at −0.95 eV."]}, "run_times": {"this_property": ["Our DFT code, r²SCAN single point with density of states (5 atoms, 9×9×9 k-mesh, 17×17×17 k-mesh for the density of states): 35 s on 4 vCPUs (AMD EPYC)."]}}